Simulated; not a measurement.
{"material": "GaN with Ca on 16.7% of the cation sites and Si on 16.7% of the cation sites, as a (0001) film at +2% biaxial strain", "series": ["GaN with 8 X on cation sites and 8 Si on cation sites, in a cell of 48 formula units, as a film at +2% strain: the element X changes", "GaN with 8 Ca on cation sites and 8 X on cation sites, in a cell of 48 formula units, as a film at +2% strain: the element X changes", "GaN with n Ca on cation sites and n Si on cation sites, in a cell of 48 formula units, as a film at +2% strain: the number n changes", "GaN with 8 Ca on cation sites and 8 Si on cation sites, in a cell of 48 formula units, as a film: the strain changes"], "method": "Plane-wave PAW DFT in our DFT code, with static nuclei, in a neutral periodic cell of 48 formula units, Ga32Ca8Si8N48. Structures were searched with the learned potential PET-MAD, which also proposed the steps, and relaxed on r²SCAN+rVV10's forces at the k-point (¼, ¼, ¼). Values in r²SCAN, PBEsol and LDA are each relaxed again in that functional, on its own lattice, and HSE06's are single points on the r²SCAN+rVV10 structures. Energies, gaps and charges are taken on four k-points that include Γ, after a search for lower electronic states, which also tries spin in the main method, and in the others if the gap is narrow. A gap is between the last filled and the first empty level there, a defect's included. The smooth cutoff is centred at 570 eV, or 510 eV in HSE06. The film is a bulk cell with no surfaces, whose plane is held at this strain from the same composition's stress-free wurtzite phase (positive is tensile). Its height is free. The cations are in one fixed quasi-random arrangement. Coordinations are Hoppe's effective ones, with their weighted bond lengths. The layered structure is the wurtzite's own cell, relaxed with each column's mean buckling held at zero, so it needn't be a minimum. Two cells' levels are lined up by the mean electrostatic potential at their N atoms. There is no vibrational, surface or interface energy.", "known_errors": ["The checks against measurements give mean differences, for r²SCAN+rVV10 unless another method is named. Our marks were set beforehand. A value's is in brackets, and changes between compositions or stresses have to be within 50% of their size, with 80% going the right way.", "The lattice constant a, against AlScN and GaScN films: 0.8% off on 13 values (mark 1%); the changes are 31% off; 9 of 9 go the right way. This met our marks.", "The ratio c/a, against AlScN, AlBN, GaScN and ZnMgO films: 0.9% off on 20 values (mark 1.5%); the changes are 33% off; 12 of 12 go the right way. This met our marks.", "The HSE06 gap, against AlScN, AlBN, AlYN and ZnMgO films: 12% off on 13 values (mark 10%); the changes are 39% off; 7 of 8 go the right way. This missed our marks.", "The dopant's share past which rock salt is lower than wurtzite, against where it first appears in films: 33% off on 4 values (mark 25%). This missed our marks. It's 49% against 35 to 40% in AlScN, 37% against 58% in ZnMgO, and 19% against 30% in AlCrN.", "Other dopants weren't checked, nor the effects of vacancies or strain.", "VASP's r²SCAN+rVV10 differs by 1% on 7 energies (of 339 meV per formula unit on average).", "In undoped crystals, on 33 energies (of 350 meV per formula unit on average), the differences from the RPA are 3% for r²SCAN+rVV10, 5% for r²SCAN, 9% for PBEsol, 6% for LDA and 4% for HSE06.", "A doped cell's stress-free phases are searched twice, the second time harder. So a lower form may remain.", "Another quasi-random arrangement of the dopants changed 36 energies between phases by 5% on average, and 27 meV per formula unit at most."], "energy_over_the_wurtzite_phase_meV_per_formula_unit": {"layered hexagonal (held flat)": {"r²SCAN+rVV10": 428.4, "r²SCAN": 430.0, "PBEsol": 395.5, "LDA": 406.3, "HSE06": 438.8, "methods_agree_on_the_sign": "yes"}}, "lowest_of_these": {"r²SCAN+rVV10": "wurtzite", "r²SCAN": "wurtzite", "PBEsol": "wurtzite", "LDA": "wurtzite", "HSE06": "wurtzite"}, "changes": {"from": "GaN with Ca on 16.7% of the cation sites and Si on 16.7% of the cation sites, as a (0001) film at 0% biaxial strain", "the layered hexagonal (held flat) phase's energy over the wurtzite phase's, in meV per formula unit": {"r²SCAN+rVV10": -74.0, "r²SCAN": -66.4, "PBEsol": -74.9, "LDA": -81.6, "HSE06": -69.1, "methods_agree_on_the_sign": "yes"}, "the wurtzite phase's gap, in eV": {"r²SCAN+rVV10": -0.13, "r²SCAN": -0.13, "PBEsol": -0.12, "LDA": -0.13, "HSE06": -0.14, "methods_agree_on_the_sign": "yes"}, "the wurtzite phase's last filled and first empty levels, in eV": {"HSE06": [-0.03, -0.16]}}, "phases": {"wurtzite": {"search": "PET-MAD relaxed 17 starts, of which 17 kept this phase, and r²SCAN+rVV10 refined 1.", "r²SCAN+rVV10": {"a_A": 3.298, "c_A": 5.133, "c_over_a": 1.556, "mean_u": 0.386, "least_and_most_buckling_of_a_column_A": [0.19, 0.79], "volume_per_cation_site_A3": 24.17, "by_element": {"Ga": {"coordination": 3.8, "bond_A": 1.96, "bader_charge_e": 1.64}, "Ca": {"coordination": 4.1, "bond_A": 2.283, "bader_charge_e": 1.46}, "Si": {"coordination": 3.8, "bond_A": 1.786, "bader_charge_e": 3.11}, "N": {"coordination": 3.3, "bond_A": 1.918, "bader_charge_e": -1.85}}, "mean_stress_in_the_plane_GPa": 6.2}, "r²SCAN": {"a_A": 3.306, "c_A": 5.146}, "PBEsol": {"a_A": 3.302, "c_A": 5.138}, "LDA": {"a_A": 3.272, "c_A": 5.089}, "gap_eV": {"r²SCAN+rVV10": 1.66, "r²SCAN": 1.65, "PBEsol": 1.25, "LDA": 1.45, "HSE06": 2.51}}, "layered hexagonal (held flat)": {"r²SCAN+rVV10": {"a_A": 3.298, "c_A": 4.867, "c_over_a": 1.476, "mean_u": 0.5, "least_and_most_buckling_of_a_column_A": [0.0, 0.0], "volume_per_cation_site_A3": 22.92, "by_element": {"Ga": {"coordination": 3.4, "bond_A": 1.912, "bader_charge_e": 1.66}, "Ca": {"coordination": 4.5, "bond_A": 2.245, "bader_charge_e": 1.42}, "Si": {"coordination": 3.7, "bond_A": 1.768, "bader_charge_e": 3.1}, "N": {"coordination": 3.1, "bond_A": 1.883, "bader_charge_e": -1.86}}, "mean_stress_in_the_plane_GPa": -7.1}, "r²SCAN": {"a_A": 3.306, "c_A": 4.919}, "PBEsol": {"a_A": 3.302, "c_A": 4.835}, "LDA": {"a_A": 3.272, "c_A": 4.78}, "gap_eV": {"r²SCAN+rVV10": 1.53, "r²SCAN": 1.51, "PBEsol": 1.12, "LDA": 1.35, "HSE06": 2.36}, "last_filled_and_first_empty_levels'_shifts_from_the_wurtzite_phase_eV": {"HSE06": [0.23, 0.08]}}}, "r²SCAN+rVV10_structure_of_the_wurtzite_phase": {"cell_A": [[9.894, 0.0, 0.0], [0.0, 11.424, 0.0], [0.0, 0.0, 10.266]], "fractional_positions": {"Ga": "0.9978 0.9952 0.0013; 0.1750 0.2460 0.0005; 0.0053 0.1569 0.2504; 0.0004 0.9947 0.5010; 0.1664 0.2574 0.5021; 0.9996 0.1687 0.7501; 0.1613 0.4203 0.7430; 0.9844 0.6645 0.2492; 0.1642 0.9088 0.2486; 0.0021 0.4993 0.5014; 0.0002 0.6623 0.7479; 0.1550 0.9034 0.7509; 0.3344 0.1605 0.2535; 0.4985 0.4229 0.2546; 0.5012 0.2568 0.4985; 0.3295 0.5040 0.0126; 0.4949 0.7328 0.0047; 0.5103 0.9182 0.2535; 0.5328 0.7586 0.5003; 0.5098 0.9047 0.7570; 0.8393 0.2598 0.9998; 0.6692 0.1711 0.2524; 0.6712 0.0062 0.5065; 0.8376 0.2480 0.4987; 0.6689 0.1800 0.7480; 0.8405 0.4171 0.7459; 0.6677 0.4952 0.0070; 0.8254 0.9171 0.2587; 0.6685 0.5005 0.4985; 0.8376 0.7528 0.5085; 0.6755 0.6617 0.7487; 0.8381 0.9265 0.7496", "Ca": "0.1608 0.4085 0.2345; 0.3266 0.9905 0.9864; 0.3304 0.9896 0.4912; 0.3367 0.1625 0.7380; 0.5035 0.4276 0.7557; 0.3334 0.6895 0.7426; 0.6579 0.0195 0.9859; 0.8268 0.7528 0.9823", "Si": "0.9993 0.4986 0.0013; 0.1656 0.7321 0.0059; 0.1458 0.7438 0.4930; 0.5001 0.2672 0.0116; 0.3337 0.6607 0.2576; 0.3177 0.5003 0.5028; 0.8307 0.4210 0.2487; 0.6684 0.6640 0.2589", "N": "0.9958 0.9901 0.1932; 0.1678 0.2183 0.1839; 0.0028 0.1635 0.4393; 0.1713 0.4260 0.4509; 0.0067 0.0044 0.6888; 0.1448 0.2627 0.6884; 0.0057 0.1672 0.9428; 0.1526 0.4208 0.9625; 0.9623 0.5050 0.1740; 0.1745 0.7325 0.1856; 0.0002 0.6639 0.4386; 0.1394 0.8835 0.4316; 0.9985 0.5021 0.6899; 0.1341 0.7522 0.6592; 0.0293 0.6421 0.9476; 0.1389 0.8718 0.9455; 0.3357 0.9889 0.2205; 0.5043 0.2561 0.1902; 0.3334 0.1890 0.4403; 0.4829 0.4368 0.4461; 0.3303 0.9630 0.7195; 0.5213 0.2518 0.6755; 0.3581 0.1965 0.9580; 0.4947 0.4169 0.9831; 0.3482 0.5202 0.2017; 0.5021 0.7286 0.2116; 0.3013 0.6586 0.4325; 0.5300 0.9090 0.4369; 0.3119 0.5030 0.6681; 0.5359 0.7523 0.6773; 0.3165 0.6648 0.9647; 0.5091 0.8823 0.9423; 0.6710 0.0069 0.2060; 0.8347 0.2719 0.1936; 0.6713 0.1735 0.4392; 0.8385 0.4177 0.4218; 0.6687 0.0082 0.6992; 0.8384 0.2532 0.6896; 0.6569 0.2191 0.9418; 0.8511 0.4284 0.9416; 0.6792 0.5066 0.2072; 0.8108 0.7446 0.2103; 0.6760 0.6612 0.4297; 0.8344 0.9165 0.4506; 0.6975 0.5084 0.6777; 0.8390 0.7523 0.7025; 0.6393 0.6412 0.9329; 0.8447 0.9367 0.9293"}}, "run_times": ["one phase's search with PET-MAD, and its r²SCAN+rVV10 relaxations in our DFT code, 2 runs (96 atoms): 204 to 275 s each on 8 vCPUs (AMD EPYC).", "one phase's r²SCAN+rVV10 relaxations in our DFT code as a clamped film, with starts and steps from PET-MAD (96 atoms): 170 s on 8 vCPUs (Intel Xeon).", "one route's r²SCAN+rVV10 relaxations and elastic bands in our DFT code, with starts and steps from PET-MAD (96 atoms): 1,058 s on 8 vCPUs (AMD EPYC 9755).", "r²SCAN+rVV10 single points in our DFT code, with a search for lower electronic states and Bader charges (96 atoms): 409 s on 8 vCPUs (AMD EPYC 9755).", "the phases, bands and saddle relaxed again in r²SCAN, in our DFT code, with steps from PET-MAD (96 atoms): 850 s on 8 vCPUs (AMD EPYC 9755).", "r²SCAN single points in our DFT code, with a search for lower electronic states (96 atoms): 106 s on 8 vCPUs (AMD EPYC 9755).", "the phases, bands and saddle relaxed again in PBEsol, in our DFT code, with steps from PET-MAD (96 atoms): 642 s on 8 vCPUs (AMD EPYC 9755).", "PBEsol single points in our DFT code, with a search for lower electronic states (96 atoms): 77 s on 8 vCPUs (AMD EPYC 9755).", "the phases, bands and saddle relaxed again in LDA, in our DFT code, with steps from PET-MAD (96 atoms): 621 s on 8 vCPUs (AMD EPYC 9755).", "LDA single points in our DFT code, with a search for lower electronic states (96 atoms): 71 s on 8 vCPUs (AMD EPYC 9755).", "HSE06 single points in our DFT code, with a search for lower electronic states (96 atoms): 29 s on one H100."]}